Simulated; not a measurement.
{"formula": "SrSb2F12", "space_group": "P-1", "property": "point defect", "of": {"defect": "F vacancy", "site": ["F", "2i", 0.4425, 0.7946, 0.0872]}, "method": {"name": "DD-RSH-CAM supercell at one k-point, with the atoms held where r²SCAN+rVV10 left them after a search in PBEsol, and corrected for its size", "program": "VASP 6.6.1, with our DFT code for the band gap and the permittivities, and pydefect 0.10.1 for the correction", "known_error": "Seven anion vacancies' levels were 0.2 eV from measured ones on average."}, "notes": ["VASP then ran DD-RSH-CAM on three of the defect's structures and on the perfect cell, with the atoms held. Those are the states that were stable in r²SCAN or might become so, and the hybrid hasn't tested any other charge. The valence-band top is the perfect cell's highest level, moved by r²SCAN's step from its k-point to the true top, and the gap of 11.5 eV is DD-RSH-CAM's by our DFT code. These values leave out spin–orbit coupling, which hardly changes the ground state's gap. DD-RSH-CAM's share of exact exchange falls from 100% at short range to 45% at long range, which is the inverse of the crystal's electronic permittivity, and is half way between at 0.3 Å.", "In our tests on seven alkali halides, DD-RSH-CAM's gap was within 0.45 eV of the measured one in five, and 0.8 and 1.3 eV too wide in the two fluorides. So this gap may be too wide, and levels may lie nearer one edge or both than is given.", "The remaining notes are on the crystal's structure and ground state.", "The gap of a halide in r²SCAN+rVV10 is typically 25 to 35% too narrow, by our tests."], "caution": "Some of these results are doubtful; see the notes after them.", "values": {"host_band_gap_eV": 11.55, "stable_charges": [1, -1], "further_charges_may_be_stable": true, "transition_levels": [{"charges": "+1/-1", "above_valence_band_eV": 8.42, "below_conduction_band_eV": 3.13}]}, "structure": {"cell": {"a": 4.785, "b": 4.815, "c": 8.762, "alpha": 100.92, "beta": 91.37, "gamma": 97.77}, "sites": [["Sr", "1a", 0, 0, 0], ["Sb", "2i", 0.4113, 0.3062, 0.7246], ["F", "2i", 0.1704, 0.9541, 0.717], ["F", "2i", 0.1295, 0.4531, 0.8615], ["F", "2i", 0.2404, 0.4049, 0.555], ["F", "2i", 0.3559, 0.3358, 0.2115], ["F", "2i", 0.3041, 0.8594, 0.3832], ["F", "2i", 0.4425, 0.7946, 0.0872]], "relaxed_in": "r²SCAN+rVV10", "starting_structure": "a guess, made by putting other elements into another crystal's structure, and relaxing or resizing it with learned potentials"}, "ground_state": {"method": "r²SCAN+rVV10", "program": "our DFT code", "energy_above_hull_meV_per_atom": 0, "magnetic_order": "none"}, "notes_on_the_results": {"notes": ["Charges from +1 to −1 were calculated, in a supercell of 60 atoms whose images lie 9.6 Å apart. There, at one mean-value k-point, away from Γ, VASP relaxed seven defect structures with PBEsol, and then, with r²SCAN+rVV10, the best at each charge that the defect held. A relaxation stops, often at its first step in the second functional, once it is predicted to gain under 4 meV more in the first or 8 meV in the second, and that gain is counted. One that runs out of steps may have up to 50 meV left. The size correction (after Kumagai and Oba) uses a static permittivity of 5.1 to 7.5 by axis. Of three sites it is on the one that is lowest at a charge of +1, by 0.05 and 0.50 eV in PBEsol. Its other charges were started only there, and on another site its levels may differ. Of the six sites that F has, only three were calculated.", "As the Fermi level rises through the gap, the defect's charge seems to go from +1 to −1. (+1/−1) lies 8.42 eV above the valence-band top and 3.13 eV below the conduction-band bottom. It takes more than one electron at once (negative U), and there the charge 0 lies 0.43 eV higher.", "Counting from the valence-band top, the study from r²SCAN+rVV10's energies, in HSE06's gap of 7.2 eV, has (+1/0) at 5.12 eV; (0/−1) at 5.16 eV. That puts (+1/0) 2.12 eV and (0/−1) 2.08 eV below HSE06's conduction-band bottom.", "At a charge of +1, its nearest Sb (at first 1.95 Å away) moves about 0.35 Å outwards. At a charge of −1, its nearest Sb (at first 1.95 Å away) moves about 0.45 Å inwards.", "At a charge of −1, DD-RSH-CAM leaves a force of 2.5 eV/Å, net of any in the perfect cell, on an atom, so that state might gain up to some tenths of an eV by relaxing.", "The study in r²SCAN has these doubts, which the hybrid hasn't tested. A separate search, for the crystal's doping limits, found this defect lower, with a formation energy at the valence-band top of 5.89 eV at a charge of −1, though perhaps on another site. So a stable charge or a level may be missing or wrong here.", "The remaining notes are on the crystal's structure and ground state.", "The crystal's relaxation moved far from the starting structure."]}, "run_times": {"this_property": ["Our DFT code, r²SCAN DFPT permittivity and Born charges with their ground state (15 atoms, 48 k-points, further k-points of its own for the field's response): 15 s on 16 vCPUs (AMD EPYC).", "Our DFT code, RPA@r²SCAN dielectric matrix at one q-point with its ground state (15 atoms, 4 k-points, 818 empty bands, 150 eV screening cutoff): 12 s on 16 vCPUs (AMD EPYC).", "Our DFT code, DD-RSH-CAM single point (15 atoms, 32 k-points): 45 s on 16 vCPUs (AMD EPYC).", "Our DFT code, DD-RSH-CAM's screened stand-in single point with band energies (15 atoms, 32 k-points, bands at 3 k-points): 62 s on 16 vCPUs (AMD EPYC).", "Our DFT code, r²SCAN single point (15 atoms, 48 k-points): 12 s on 4 vCPUs (AMD EPYC).", "Our DFT code, r²SCAN single point (15 atoms, 216 k-points): 10 s on 16 vCPUs (AMD EPYC).", "Our DFT code, r²SCAN single point with band energies (15 atoms, 48 k-points, bands at 175 k-points): 14 s on 16 vCPUs (AMD EPYC).", "Our DFT code, r²SCAN single point with band energies (15 atoms, 48 k-points, bands at 15 k-points): 13 s on 4 vCPUs (AMD EPYC).", "Our DFT code, HSE06 single point with band energies (15 atoms, 32 k-points, bands at 3 k-points): 63 s on 16 vCPUs (AMD EPYC).", "Our DFT code, r²SCAN single point with band energies (15 atoms, 96 k-points, bands at 4 k-points): 14 s on 4 vCPUs (AMD EPYC).", "Our DFT code, r²SCAN DFPT Γ-point phonons, permittivity and Born charges with their ground state (15 atoms, 48 k-points, further k-points of its own for the field's response): 33 s on 16 vCPUs (Intel Xeon).", "pydefect, finite-size charge corrections, 8 runs: 2 s each on 4 vCPUs, summing to 16 s.", "Its runs, timed or not, include those on the perfect crystal, and the semilocal search for the defect's structures."]}}